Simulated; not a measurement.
{"formula": "K3Tl3PbBr8", "space_group": "R-3m", "property": "relaxed structure and formation energy", "method": {"name": "r²SCAN+rVV10", "program": "dft"}, "notes": ["A learned potential took the relaxation's first steps, and DFT finished it. No distortion of lower symmetry was looked for, except any that an order of spins or orbitals brings, so the crystal may be unstable against one.", "The values with spin–orbit coupling rest on a further run, with no atom moved. All the others leave it out. In our tests on four compounds of Pb, formation energies lay 0.12 eV per atom below measured enthalpies on average without the coupling, and 0.03 below with it.", "The hull is built from a list of measured and predicted phases of these elements, in the same method. Most of those were relaxed by a learned potential and then loosely by DFT, which in a few left the potential's cell as it was.", "Without spin–orbit coupling, which lowers free atoms of Tl, Pb, Bi and Po, the cohesive energy is too high.", "A label such as Br1 counts that element's sites, in the structure's order.", "The formation energy is relative to bcc K, hcp Tl, fcc Pb and solid Br₂.", "Our list of phases has no other structure of this formula, so none was compared.", "Without spin–orbit coupling, the gap in r²SCAN+rVV10 of a halide of Tl or Pb is typically about 10% too narrow.", "With spin–orbit coupling a gap in r²SCAN+rVV10 is usually too narrow, so it needn't be nearer the real one than the gap without."], "structure": {"cell": {"a": 9.275, "c": 22.74}, "sites": [["K", "9d", 0.5, 0, 0.5], ["Tl", "9e", 0.5, 0, 0], ["Pb", "3b", 0, 0, 0.5], ["Br", "6c", 0, 0, 0.2476], ["Br", "18h", 0.1563, 0.8437, 0.5758]], "relaxed_in": "r²SCAN+rVV10", "before_relaxation": {"source": "a calculated one from the Alexandria database", "space_group": "R-3m", "cell": {"a": 9.476, "c": 23.338}, "sites": [["K", "9d", 0.5, 0, 0.5], ["Tl", "9e", 0.5, 0, 0], ["Pb", "3b", 0, 0, 0.5], ["Br", "6c", 0, 0, 0.2478], ["Br", "18h", 0.1535, 0.8465, 0.5747]]}}, "values": {"formation_energy_eV_per_atom": -1.359, "energy_above_hull_meV_per_atom": 33, "cohesive_energy_eV_per_atom": 3.01, "band_gap_eV": 3.67, "gap_is_direct": false, "least_direct_gap_eV": 3.82, "density_g_per_cm3": 4.64, "volume_Å3_per_atom": 37.64, "magnetic_order": "none", "formation_energy_with_spin_orbit_eV_per_atom": -1.304, "band_gap_with_spin_orbit_eV": 3.21, "least_direct_gap_with_spin_orbit_eV": 3.41, "dimensions_of_bonding": 3, "is_polar": false, "nearest_neighbours_Å": {"Pb–Br": 3.05, "K–Br": 3.25, "Tl–Br": 3.31}, "neighbours": {"K": "6 Br (2 at 3.25 and 4 at 3.26 Å) [KBr₆ octahedron, angles 82 to 98°]", "Tl": "6 Br (2 at 3.31 and 4 at 3.32 Å) [TlBr₆ octahedron, angles 82 to 98°]", "Pb": "6 Br at 3.05 Å [PbBr₆ octahedron]", "Br1": "3 K at 3.25 Å and 3 Tl at 3.31 Å", "Br2": "1 Pb at 3.05 Å, 2 K at 3.26 Å and 2 Tl at 3.32 Å"}, "lowest_mixture_of_other_formulas": [{"formula": "Tl3PbBr5", "space_group": "P2_12_12_1", "share_of_atoms": 0.6, "formation_energy_eV_per_atom": -1.0, "structure_is_from": "the Materials Project"}, {"formula": "KBr", "space_group": "Fm-3m", "share_of_atoms": 0.4, "formation_energy_eV_per_atom": -1.979, "structure_is_from": "the Materials Project"}], "energy_above_that_mixture_meV_per_atom": 33}, "notes_on_the_results": {"notes": ["Through its 6 Br, Tl shares edges with 4 Tl and 2 Pb. Through its 6 Br, Pb shares edges with 6 Tl. That count leaves out K.", "No moments survive from a start with parallel spins.", "The band gap is indirect, from the zone-boundary point k = (0, 0, 1.5) to the zone-boundary point k = (0.5, 0, 0.5). The least direct gap lies at the zone-boundary point k = (0.5, 0, 0.5). Here k is in the reciprocal axes of the conventional cell."], "on_the_method": {"known_error": "On compounds with a large volume per atom in our tests, it missed measured formation enthalpies by 0.06 eV per atom and volumes by 1.7% on average. Its competing phases and elements may have used any of our builds. Put on one zero, their energies agreed within 0.13 meV per atom in nine of ten, but about one magnetic run in fifty ended in another state."}}, "run_times": {"relaxation_and_ground_state": ["The learned potential PET-MAD, first guess at the structure, which DFT may not use (15 atoms): 9 s on 4 vCPUs (AMD EPYC).", "r²SCAN+rVV10 single point, 2 runs (15 atoms, 16 k-points): 13 s and 25 s (spin-polarised) on 4 vCPUs (Intel Xeon).", "r²SCAN+rVV10 relaxation (15 atoms, 16 k-points, 6 steps): 25 s on 4 vCPUs (Intel Xeon).", "r²SCAN+rVV10 relaxation (15 atoms, 4×4×4 k-mesh, 2 steps): 8 s on 16 vCPUs (Intel Xeon).", "r²SCAN+rVV10 single point with band energies, 2 runs (15 atoms, 16 k-points): 6 s (bands at 21 k-points) and 8 s (bands at 30 k-points) on 16 vCPUs.", "r²SCAN+rVV10+SOC single point with band energies, 2 runs (15 atoms, 16 k-points): 8 s (bands at 8 k-points) and 29 s (with a search for the band edges over many further k-points) on 16 vCPUs.", "Together these used 21 vCPU-minutes."]}}